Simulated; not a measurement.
{"material": "amorphous SiO₂/largely crystalline HfO₂ with an oxide layer of 75% Ba and 25% Mg", "family": "dipole layers between amorphous silica and largely crystalline hafnia", "design": {"dopant": "Ba", "codopant": "Mg", "share": 25}, "added_cations_1e14_per_cm2": {"Ba": 5.44, "Mg": 1.81}, "method": "Learned potentials made this structure. NEP89 quenched the two films, and PET-MAD relaxed them, and then, with every mass set to 25 u, melted the middle of the stack at 5000 K, held it at 3200 K for 4.5 ps, cooled it to 1400 K in 9 ps and then to 100 K, and relaxed it. r²SCAN at 500 eV (PAW, Γ point, dipole correction) then relaxed it for up to 12 steps, towards 0.12 eV/Å. Atoms tagged 0 stayed where the potentials put them, and those tagged 2 moved as one body. The undoped stacks' and crystalline oxides' values were calculated beforehand in the DFT code, with the same PAW files. A threshold shift is the vacuum step of a blank, which is the same stack with a layer of HfO₂, less this stack's.", "check_against_measurements": "This method missed its check: for six elements, differences between mean shifts were 0.32 V off, where 0.25 was allowed and predicting no change gives 0.44. That supports a large change's direction, and not its size. The other quantities are unchecked. No measured shift was compared for Ba.", "limits": "There is no silicon channel, gate metal or fixed charge, and the layer was put at the interface by hand. The potentials have no explicit long-range electrostatics. PET-MAD's energies favour large dipoles more than r²SCAN's do, so it probably exaggerates differences between layers. The slab's free faces can set its gap. The melt's height is fixed by an assumed volume for each oxide, which the added thickness mostly repeats.", "note": "This is one small glass. Its step scatters from glass to glass by 0.6 to 1.2 V, depending on the layer, so only the mean of many is a prediction. A state's shares are as the DFT code divides it among the atoms, and another division would give other shares.", "zero_of_the_shifts": "The blank only adds HfO₂ to HfO₂, which should shift nothing, yet its vacuum step lies 0.26 ± 0.05 V from that of the stack with no layer, for an unknown cause. So the zero of these shifts is unsure by about that much, and those from the blank were mostly more negative than the measured ones.", "threshold_shift_of_all_cells_V": {"mean": -1.314, "standard_error": 0.082, "cells": 126, "mean_from_the_stack_with_no_layer": -1.048}, "r2SCAN": {"vacuum_step_hafnia_less_silica_eV": -0.444, "slab_gap_eV": 3.782, "highest_filled_state_shares": {"O": 0.95, "Si": 0.0, "Hf": 0.05, "Mg": 0.0, "Ba": 0.0}, "lowest_empty_state_shares": {"O": 0.46, "Si": 0.0, "Hf": 0.54, "Mg": 0.0, "Ba": 0.0}, "threshold_shift_V": -0.507, "largest_force_left_eV_per_angstrom": 0.096, "dopants": {"Ba": {"effective_coordination_number": 5.8, "oxygen_bond_angstrom": 2.746, "share_of_its_oxygens_on_Si": 0.64, "share_of_its_oxygens_on_Hf": 0.61}, "Mg": {"effective_coordination_number": 3.58, "oxygen_bond_angstrom": 1.958, "share_of_its_oxygens_on_Si": 0.75, "share_of_its_oxygens_on_Hf": 0.5}}, "Si_O_Si_bridges": 40, "oxygens_on_one_Si": 16, "O_O_bonds": 0}, "structure_from_the_learned_potentials": {"cell_angstrom": [10.5, 10.5, 29.0], "elements": "O O O O Si O O Si O O O Si O O Si O O Si O O O O O O O O O O Si O Si O Si O O Si O Si O O O O Si O Si O O Si O O Si Si Si O O Si O O O O O Si Si O Si Si O Si Si Si O O O O O O O O O O Hf Hf Hf Hf Hf O Hf O O Hf Hf O O O O O O O O Hf O O O Hf Hf O Hf O O Hf Hf O Hf O O Hf O O O O O O Hf O O Hf Hf Hf O O Hf Hf Hf O Hf O O O O O O O O O Mg Ba O O Ba Ba Mg O O O O Ba Ba O O Ba", "tags": "0100001010110000100011001011011001110111011010101010100011111110001101102121212122212111221212222211221212211112222121111221121121112222111112211111111111111111", "positions_angstrom": [[1.927, 1.31, 7.565], [5.819, 0.328, 11.409], [3.949, 4.829, 5.794], [0.362, 1.265, 5.444], [1.901, 1.433, 5.932], [4.692, 8.739, 5.309], [1.2, 4.964, 17.507], [2.369, 4.428, 5.924], [2.991, 9.78, 13.493], [0.579, 6.617, 7.367], [7.958, 5.963, 12.24], [2.565, 5.284, 16.721], [9.398, 4.539, 7.145], [5.057, 4.369, 7.994], [8.849, 8.543, 5.989], [2.846, 0.21, 5.417], [2.228, 6.561, 15.71], [0.757, 1.27, 8.681], [10.086, 7.746, 5.268], [2.122, 8.178, 5.788], [8.507, 9.352, 17.184], [9.149, 4.177, 10.823], [7.41, 8.107, 5.356], [7.438, 3.297, 8.37], [5.575, 2.61, 10.068], [5.612, 6.641, 6.603], [4.831, 8.096, 9.584], [1.358, 3.984, 11.697], [5.364, 5.053, 6.563], [9.087, 9.922, 14.186], [2.627, 0.529, 14.488], [6.166, 9.104, 7.428], [8.04, 3.655, 6.893], [2.62, 2.024, 13.847], [0.478, 5.162, 9.476], [8.699, 8.162, 9.211], [9.86, 1.13, 7.877], [0.645, 9.506, 10.746], [3.444, 1.509, 10.952], [0.495, 2.557, 9.636], [2.357, 2.89, 5.37], [7.566, 9.128, 9.916], [8.096, 5.489, 10.737], [6.804, 4.389, 6.082], [9.449, 0.409, 12.916], [1.598, 4.3, 7.379], [1.858, 8.562, 11.313], [5.981, 8.136, 6.12], [8.246, 0.37, 11.793], [1.528, 5.65, 5.169], [4.84, 1.135, 10.35], [9.491, 1.085, 6.289], [6.124, 3.792, 9.139], [8.904, 10.156, 5.838], [3.611, 9.394, 7.615], [0.962, 7.053, 5.85], [2.98, 4.073, 15.724], [10.069, 8.538, 10.019], [8.451, 6.593, 9.598], [1.127, 0.012, 9.604], [6.62, 4.887, 10.246], [7.093, 9.778, 11.369], [2.397, 8.387, 12.886], [8.875, 8.168, 7.563], [4.966, 9.235, 8.506], [0.256, 5.11, 7.883], [3.492, 7.238, 12.765], [0.272, 3.897, 10.532], [3.306, 9.262, 6.016], [0.808, 7.299, 15.276], [5.052, 0.288, 9.016], [8.444, 2.309, 6.069], [2.458, 6.534, 23.769], [2.473, 0.46, 20.209], [2.454, 1.285, 23.772], [1.632, 2.602, 19.02], [5.955, 8.974, 23.828], [7.309, 3.597, 18.458], [4.202, 1.324, 21.818], [1.126, 7.974, 13.821], [9.456, 5.163, 22.298], [4.206, 2.577, 23.402], [0.707, 7.826, 23.4], [7.461, 2.634, 16.53], [7.704, 7.827, 23.399], [0.322, 8.374, 16.367], [0.793, 5.558, 19.375], [9.74, 9.931, 20.135], [7.705, 1.327, 21.817], [0.706, 2.576, 23.4], [0.484, 1.047, 19.554], [2.456, 8.974, 23.831], [6.41, 1.887, 14.925], [0.707, 4.048, 22.012], [0.702, 1.325, 21.816], [2.456, 3.726, 23.829], [9.454, 6.531, 23.77], [7.703, 6.576, 21.815], [3.814, 5.723, 17.663], [8.384, 6.168, 16.3], [5.954, 6.533, 23.77], [9.456, 3.722, 23.823], [9.401, 6.555, 18.057], [2.458, 10.413, 22.303], [9.992, 10.369, 16.053], [5.955, 1.284, 23.772], [5.955, 5.163, 22.299], [7.076, 1.09, 17.911], [9.475, 5.175, 20.196], [7.832, 6.199, 19.559], [3.188, 2.564, 20.178], [7.705, 9.3, 22.012], [5.956, 10.413, 22.302], [9.456, 8.971, 23.823], [5.956, 3.725, 23.826], [7.328, 1.997, 19.729], [4.203, 6.574, 21.813], [4.816, 2.873, 19.21], [8.298, 4.296, 15.744], [5.534, 3.743, 16.43], [6.841, 6.066, 17.717], [4.205, 4.047, 22.012], [4.205, 7.825, 23.4], [0.432, 10.368, 17.931], [3.942, 0.714, 15.446], [7.706, 2.577, 23.4], [6.919, 9.626, 18.537], [9.975, 8.599, 18.592], [4.206, 9.298, 22.013], [2.466, 4.78, 20.215], [4.431, 2.695, 15.03], [5.446, 4.614, 18.29], [9.457, 10.412, 22.3], [0.709, 9.299, 22.013], [2.456, 5.162, 22.299], [7.705, 4.049, 22.011], [6.23, 0.154, 20.157], [7.264, 7.186, 15.033], [6.023, 5.387, 20.127], [5.402, 8.937, 17.658], [9.235, 2.033, 19.655], [9.456, 1.28, 23.772], [0.705, 6.574, 21.815], [9.222, 1.694, 16.226], [8.174, 7.5, 13.357], [4.912, 6.056, 14.435], [0.2, 10.272, 12.087], [4.663, 3.629, 13.293], [3.221, 6.49, 10.203], [7.206, 2.847, 12.524], [2.953, 2.877, 12.172], [6.933, 8.73, 12.551], [1.123, 7.495, 19.17], [9.58, 1.947, 13.275], [1.204, 0.395, 15.192], [3.624, 8.214, 19.406], [0.34, 3.409, 14.897], [7.976, 8.149, 19.483], [10.084, 6.259, 15.037], [6.17, 9.758, 15.065]]}, "structure_after_r2SCAN": {"cell_angstrom": [10.5, 10.5, 29.0], "elements": "O O O O Si O O Si O O O Si O O Si O O Si O O O O O O O O O O Si O Si O Si O O Si O Si O O O O Si O Si O O Si O O Si Si Si O O Si O O O O O Si Si O Si Si O Si Si Si O O O O O O O O O O Hf Hf Hf Hf Hf O Hf O O Hf Hf O O O O O O O O Hf O O O Hf Hf O Hf O O Hf Hf O Hf O O Hf O O O O O O Hf O O Hf Hf Hf O O Hf Hf Hf O Hf O O O O O O O O O Mg Ba O O Ba Ba Mg O O O O Ba Ba O O Ba", "tags": "0100001010110000100011001011011001110111011010101010100011111110001101102121212122212111221212222211221212211112222121111221121121112222111112211111111111111111", "positions_angstrom": [[1.927, 1.31, 7.565], [5.668, 0.286, 11.358], [3.949, 4.829, 5.794], [0.362, 1.265, 5.444], [1.901, 1.433, 5.932], [4.692, 8.739, 5.309], [0.846, 4.695, 17.323], [2.369, 4.428, 5.924], [2.779, 9.499, 13.54], [0.579, 6.617, 7.367], [8.0, 6.016, 12.168], [2.215, 5.03, 16.56], [9.398, 4.539, 7.145], [5.057, 4.369, 7.994], [8.849, 8.543, 5.989], [2.846, 0.21, 5.417], [1.916, 6.319, 15.556], [0.757, 1.27, 8.681], [10.086, 7.746, 5.268], [2.122, 8.178, 5.788], [8.156, 9.073, 16.949], [9.079, 4.128, 10.758], [7.41, 8.107, 5.356], [7.438, 3.297, 8.37], [5.539, 2.595, 10.044], [5.612, 6.641, 6.603], [4.799, 8.128, 9.611], [1.231, 3.951, 11.72], [5.364, 5.053, 6.563], [8.879, 9.602, 13.948], [2.318, 0.317, 14.411], [6.166, 9.104, 7.428], [8.04, 3.655, 6.893], [2.392, 1.748, 13.647], [0.466, 5.152, 9.476], [8.617, 8.106, 9.183], [9.86, 1.13, 7.877], [0.575, 9.444, 10.688], [3.329, 1.507, 10.757], [0.494, 2.554, 9.624], [2.357, 2.89, 5.37], [7.42, 9.016, 9.83], [8.067, 5.47, 10.7], [6.804, 4.389, 6.082], [9.272, 0.21, 12.781], [1.598, 4.3, 7.379], [1.766, 8.458, 11.234], [5.981, 8.136, 6.12], [8.117, 0.206, 11.628], [1.528, 5.65, 5.169], [4.766, 1.132, 10.267], [9.491, 1.085, 6.289], [6.115, 3.774, 9.136], [8.904, 10.156, 5.838], [3.611, 9.394, 7.615], [0.962, 7.053, 5.85], [2.659, 3.822, 15.572], [9.956, 8.504, 10.011], [8.401, 6.516, 9.495], [1.072, -0.035, 9.565], [6.57, 4.864, 10.261], [6.899, 9.672, 11.266], [2.19, 8.155, 12.817], [8.875, 8.168, 7.563], [4.966, 9.235, 8.506], [0.256, 5.11, 7.883], [3.305, 7.023, 12.705], [0.201, 3.884, 10.514], [3.306, 9.262, 6.016], [0.499, 7.03, 15.084], [5.085, 0.306, 8.942], [8.444, 2.309, 6.069], [2.017, 6.166, 23.524], [2.047, 0.085, 19.97], [2.013, 0.917, 23.527], [1.263, 2.217, 18.725], [5.515, 8.606, 23.583], [6.917, 3.276, 18.277], [3.762, 0.956, 21.573], [0.854, 7.696, 13.628], [9.016, 4.795, 22.052], [3.765, 2.21, 23.157], [0.266, 7.458, 23.154], [7.116, 2.354, 16.355], [7.264, 7.459, 23.154], [-0.009, 8.118, 16.145], [0.371, 5.305, 19.184], [9.296, 9.62, 19.901], [7.264, 0.959, 21.572], [0.265, 2.208, 23.155], [0.075, 0.735, 19.346], [2.016, 8.607, 23.586], [6.073, 1.604, 14.747], [0.267, 3.68, 21.766], [0.261, 0.958, 21.571], [2.015, 3.358, 23.584], [9.014, 6.163, 23.525], [7.262, 6.208, 21.57], [3.462, 5.477, 17.494], [8.06, 5.873, 16.08], [5.513, 6.165, 23.524], [9.015, 3.354, 23.578], [9.051, 6.243, 17.848], [2.017, 10.045, 22.058], [9.652, 10.109, 15.879], [5.515, 0.916, 23.527], [5.515, 4.795, 22.054], [6.695, 0.777, 17.682], [9.055, 4.844, 19.958], [7.427, 5.875, 19.328], [2.775, 2.221, 19.93], [7.265, 8.932, 21.767], [5.515, 10.045, 22.057], [9.016, 8.603, 23.578], [5.516, 3.357, 23.581], [6.928, 1.653, 19.517], [3.763, 6.206, 21.568], [4.396, 2.553, 18.967], [7.92, 4.008, 15.473], [5.214, 3.495, 16.236], [6.479, 5.714, 17.468], [3.765, 3.68, 21.767], [3.765, 7.457, 23.154], [0.061, 10.051, 17.733], [3.554, 0.551, 15.452], [7.265, 2.21, 23.155], [6.529, 9.307, 18.265], [9.575, 8.298, 18.377], [3.765, 8.93, 21.768], [2.012, 4.4, 19.975], [4.132, 2.464, 14.867], [5.049, 4.308, 18.107], [9.017, 10.045, 22.055], [0.269, 8.931, 21.768], [2.015, 4.794, 22.054], [7.264, 3.681, 21.766], [5.788, -0.225, 19.895], [6.998, 6.999, 14.879], [5.62, 5.064, 19.902], [5.041, 8.624, 17.331], [8.828, 1.724, 19.431], [9.015, 0.913, 23.527], [0.264, 6.206, 21.57], [8.879, 1.423, 16.081], [8.03, 7.553, 13.315], [4.646, 5.852, 14.511], [0.123, 10.205, 12.028], [4.417, 3.492, 13.188], [3.256, 6.413, 10.173], [7.055, 2.775, 12.522], [2.779, 2.767, 12.072], [6.67, 8.624, 12.429], [0.735, 7.23, 18.975], [9.33, 1.729, 13.23], [0.861, 0.215, 15.033], [3.192, 8.107, 19.113], [0.063, 3.158, 14.845], [7.562, 7.822, 19.214], [9.795, 5.971, 14.875], [5.667, 9.507, 14.812]]}, "run_times": ["melt and quench of 2 cells with the learned potential PET-MAD, 64 runs (160 atoms): 1,938 to 5,224 s each on 4 vCPUs (AMD EPYC, Intel Xeon).", "r²SCAN relaxation, 127 runs (160 atoms): 118 to 1,087 s each on 16 vCPUs (AMD EPYC, Intel Xeon).", "HSE06 single point, 4 runs (160 atoms): 480 to 941 s each on 16 vCPUs (AMD EPYC, Intel Xeon)."]}